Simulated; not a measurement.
{"material": "amorphous Ca₀.₇Ta₀.₃O₁.₄₅ on GaN", "family": "amorphous insulators on GaN and silicon carbide", "design": {"channel": "GaN", "host": "Ca", "guest": "Ta", "share": 0.3, "nitrogen": 0}, "what": "one periodic stack of amorphous Ca₀.₇Ta₀.₃O₁.₄₅ and GaN(0001), with two interfaces", "formula": "Ca32Ga120Ta14H18N120O76", "method": "Quenched from the melt with the learned potential PET-MAD, and partly relaxed in r²SCAN with the channel's inner planes held. The barriers use this stack's line-up, HSE06 edges for the channel, and dielectric-dependent PBE0 edges for the vibrating glass. The channel is two mirrored halves, whose backs are capped with hydrogen and face each other across a gap.", "check_against_measurements": {"summary": "Barriers for holes were compared with 18 photoemission values from three groups, mostly of simple oxides on GaN. A change of insulator within one group's values was 0.63 eV off, against 1.03 eV for predicting no change, but among the metal oxides alone it was hardly better than predicting no change. Barriers for electrons failed the same check (1.6 eV off, no better than no change), and oxynitrides, the interface's own dipole and the other properties are unchecked.", "properties": {"barrier for holes": {"bar": "missed, with an error in a change of 0.63 eV, where 0.5 was allowed and predicting no change gives 1.03", "least_change_taken_as_resolved": "0.65 eV"}}, "failed": {"barrier for electrons": "an error in a change of 1.63 eV, against a bar of 0.50 and 1.60 for predicting no change"}}, "known_limit": "Against 12 measured cases on GaN and SiC, ten of this method's conduction edges were within about 0.8 eV, as often high as low. MgO's was about 3 eV too low, and that of an oxide of Al and Ti 1.5 eV too high. So a change in the barrier for electrons between insulators was no better than predicting none.", "caveats": ["By our own rule, a cell is partly crystallised if its cations' strongest Bragg peak is over half a perfect crystal's. Glassy ones have 0.15 to 0.4 of it, and some lie between.", "The hybrid's gaps of these glasses can miss those of real films by about 2 eV either way. Silica's is 9.9 eV against a measured 8.9 (Afanas'ev and Stesmans, 2000), and MgO's barriers on GaN are 2.3 eV for holes and 0.1 for electrons, against a measured 1.2 and 2.8 (Supardan and colleagues, 2019)."], "quench_ps": 13.8, "partly_crystallised": false, "strongest_bragg_peak_of_the_cations": 0.217, "barriers_ev": {"electrons": 1.076, "holes": 1.701}, "r2scan_gap_at_one_k_point_ev": 2.275, "largest_force_left_ev_angstrom": 0.091, "structure_from_learned_potential": {"lattice_angstrom": [[9.567, 5.524, 0.0], [-9.567, 5.524, 0.0], [0.0, 0.0, 50.263]], "sites_fractional": [["Ga", 0.0093, 0.4931, 0.5592], ["Ga", 0.1581, 0.8265, 0.5589], ["Ga", 0.0088, 0.0133, 0.5611], ["Ga", 0.1644, 0.3331, 0.5512], ["Ga", 0.3403, 0.6791, 0.5595], ["Ga", 0.344, 0.1642, 0.5591], ["Ga", 0.4805, 0.4877, 0.561], ["Ga", 0.6677, 0.8316, 0.5511], ["Ga", 0.4984, 0.0016, 0.5605], ["Ga", 0.6762, 0.3522, 0.56], ["Ga", 0.8365, 0.6762, 0.5603], ["Ga", 0.819, 0.1574, 0.5603], ["N", 0.1687, 0.6648, 0.5456], ["N", 0.3291, 0.9915, 0.5455], ["N", 0.1764, 0.171, 0.5455], ["N", 0.3288, 0.5051, 0.5452], ["N", 0.5054, 0.8404, 0.5444], ["N", 0.5034, 0.338, 0.5457], ["N", 0.657, 0.6572, 0.5467], ["N", 0.8368, 0.0003, 0.5458], ["N", 0.6633, 0.1743, 0.5467], ["N", 0.8475, 0.5122, 0.5466], ["N", 0.9996, 0.8432, 0.546], ["N", 0.9906, 0.3199, 0.5445], ["Ga", 0.1667, 0.6665, 0.5071], ["Ga", 0.3327, 0.9983, 0.5071], ["Ga", 0.1681, 0.1648, 0.5062], ["Ga", 0.3352, 0.5028, 0.5061], ["Ga", 0.4988, 0.8347, 0.5058], ["Ga", 0.5008, 0.3338, 0.5072], ["Ga", 0.6656, 0.6629, 0.5067], ["Ga", 0.8363, 0.0024, 0.5064], ["Ga", 0.6654, 0.1678, 0.5078], ["Ga", 0.8353, 0.5016, 0.5076], ["Ga", 0.0001, 0.8347, 0.5074], ["Ga", 0.9968, 0.332, 0.5058], ["N", 0.0, 0.5, 0.4938], ["N", 0.1667, 0.8333, 0.4938], ["N", 0.0, 0.0, 0.4938], ["N", 0.1667, 0.3333, 0.4938], ["N", 0.3333, 0.6667, 0.4938], ["N", 0.3333, 0.1667, 0.4938], ["N", 0.5, 0.5, 0.4938], ["N", 0.6667, 0.8333, 0.4938], ["N", 0.5, 0.0, 0.4938], ["N", 0.6667, 0.3333, 0.4938], ["N", 0.8333, 0.6667, 0.4938], ["N", 0.8333, 0.1667, 0.4938], ["Ga", 0.0, 0.5, 0.4549], ["Ga", 0.1667, 0.8333, 0.4549], ["Ga", 0.0, 0.0, 0.4549], ["Ga", 0.1667, 0.3333, 0.4549], ["Ga", 0.3333, 0.6667, 0.4549], ["Ga", 0.3333, 0.1667, 0.4549], ["Ga", 0.5, 0.5, 0.4549], ["Ga", 0.6667, 0.8333, 0.4549], ["Ga", 0.5, 0.0, 0.4549], ["Ga", 0.6667, 0.3333, 0.4549], ["Ga", 0.8333, 0.6667, 0.4549], ["Ga", 0.8333, 0.1667, 0.4549], ["N", 0.1667, 0.6667, 0.4421], ["N", 0.3333, 1.0, 0.4421], ["N", 0.1667, 0.1667, 0.4421], ["N", 0.3333, 0.5, 0.4421], ["N", 0.5, 0.8333, 0.4421], ["N", 0.5, 0.3333, 0.4421], ["N", 0.6667, 0.6667, 0.4421], ["N", 0.8333, 1.0, 0.4421], ["N", 0.6667, 0.1667, 0.4421], ["N", 0.8333, 0.5, 0.4421], ["N", 0.0, 0.8333, 0.4421], ["N", 1.0, 0.3333, 0.4421], ["Ga", 0.1667, 0.6667, 0.4032], ["Ga", 0.3333, 1.0, 0.4032], ["Ga", 0.1667, 0.1667, 0.4032], ["Ga", 0.3333, 0.5, 0.4032], ["Ga", 0.5, 0.8333, 0.4032], ["Ga", 0.5, 0.3333, 0.4032], ["Ga", 0.6667, 0.6667, 0.4032], ["Ga", 0.8333, 1.0, 0.4032], ["Ga", 0.6667, 0.1667, 0.4032], ["Ga", 0.8333, 0.5, 0.4032], ["Ga", 0.0, 0.8333, 0.4032], ["Ga", 1.0, 0.3333, 0.4032], ["N", 0.0, 0.5, 0.3905], ["N", 0.1667, 0.8333, 0.3905], ["N", 0.0, 0.0, 0.3905], ["N", 0.1667, 0.3333, 0.3905], ["N", 0.3333, 0.6667, 0.3905], ["N", 0.3333, 0.1667, 0.3905], ["N", 0.5, 0.5, 0.3905], ["N", 0.6667, 0.8333, 0.3905], ["N", 0.5, 0.0, 0.3905], ["N", 0.6667, 0.3333, 0.3905], ["N", 0.8333, 0.6667, 0.3905], ["N", 0.8333, 0.1667, 0.3905], ["Ga", 0.0, 0.5, 0.3515], ["Ga", 0.1667, 0.8333, 0.3515], ["Ga", 0.0, 0.0, 0.3515], ["Ga", 0.1667, 0.3333, 0.3515], ["Ga", 0.3333, 0.6667, 0.3515], ["Ga", 0.3333, 0.1667, 0.3515], ["Ga", 0.5, 0.5, 0.3515], ["Ga", 0.6667, 0.8333, 0.3515], ["Ga", 0.5, 0.0, 0.3515], ["Ga", 0.6667, 0.3333, 0.3515], ["Ga", 0.8333, 0.6667, 0.3515], ["Ga", 0.8333, 0.1667, 0.3515], ["N", 0.1667, 0.6667, 0.3388], ["N", 0.3333, 1.0, 0.3388], ["N", 0.1667, 0.1667, 0.3388], ["N", 0.3333, 0.5, 0.3388], ["N", 0.5, 0.8333, 0.3388], ["N", 0.5, 0.3333, 0.3388], ["N", 0.6667, 0.6667, 0.3388], ["N", 0.8333, 1.0, 0.3388], ["N", 0.6667, 0.1667, 0.3388], ["N", 0.8333, 0.5, 0.3388], ["N", 0.0, 0.8333, 0.3388], ["N", 1.0, 0.3333, 0.3388], ["H", 0.3333, 1.0, 0.3185], ["H", 0.1667, 0.1667, 0.3185], ["H", 0.3333, 0.5, 0.3185], ["H", 0.5, 0.8333, 0.3185], ["H", 0.6667, 0.6667, 0.3185], ["H", 0.6667, 0.1667, 0.3185], ["H", 0.8333, 0.5, 0.3185], ["H", 0.0, 0.8333, 0.3185], ["H", 1.0, 0.3333, 0.3185], ["Ga", 0.9984, 0.4982, 0.001], ["Ga", 0.1601, 0.8239, 0.9965], ["Ga", 0.9956, 0.9944, 0.9991], ["Ga", 0.1665, 0.3294, 0.9996], ["Ga", 0.335, 0.6606, 0.9977], ["Ga", 0.332, 0.1615, 0.0007], ["Ga", 0.5145, 0.5036, 0.0015], ["Ga", 0.6654, 0.8369, 0.0024], ["Ga", 0.4967, 0.9945, 1.0], ["Ga", 0.664, 0.3298, 0.9995], ["Ga", 0.8039, 0.6503, 0.9988], ["Ga", 0.8338, 0.1656, 0.001], ["N", 0.1674, 0.6623, 0.0118], ["N", 0.3278, 0.9921, 0.0121], ["N", 0.1648, 0.1605, 0.0123], ["N", 0.3369, 0.4936, 0.0117], ["N", 0.4952, 0.8306, 0.0131], ["N", 0.499, 0.3284, 0.0131], ["N", 0.6637, 0.6757, 0.0165], ["N", 0.8353, 0.0018, 0.0134], ["N", 0.6645, 0.1631, 0.0127], ["N", 0.8283, 0.4972, 0.0122], ["N", 0.9876, 0.8208, 0.0098], ["N", 0.0008, 0.332, 0.0131], ["Ga", 0.1677, 0.667, 0.0507], ["Ga", 0.3323, 0.9981, 0.051], ["Ga", 0.1664, 0.1659, 0.0513], ["Ga", 0.334, 0.4997, 0.0509], ["Ga", 0.4989, 0.8327, 0.0516], ["Ga", 0.5, 0.3326, 0.0518], ["Ga", 0.6671, 0.6681, 0.0535], ["Ga", 0.8341, 0.0003, 0.0519], ["Ga", 0.6662, 0.1661, 0.0515], ["Ga", 0.8325, 0.5, 0.0513], ["Ga", 0.9983, 0.8311, 0.05], ["Ga", 0.0004, 0.3332, 0.0517], ["N", 0.0, 0.5, 0.0644], ["N", 0.1667, 0.8333, 0.0644], ["N", 0.0, 0.0, 0.0644], ["N", 0.1667, 0.3333, 0.0644], ["N", 0.3333, 0.6667, 0.0644], ["N", 0.3333, 0.1667, 0.0644], ["N", 0.5, 0.5, 0.0644], ["N", 0.6667, 0.8333, 0.0644], ["N", 0.5, 0.0, 0.0644], ["N", 0.6667, 0.3333, 0.0644], ["N", 0.8333, 0.6667, 0.0644], ["N", 0.8333, 0.1667, 0.0644], ["Ga", 0.0, 0.5, 0.1033], ["Ga", 0.1667, 0.8333, 0.1033], ["Ga", 0.0, 0.0, 0.1033], ["Ga", 0.1667, 0.3333, 0.1033], ["Ga", 0.3333, 0.6667, 0.1033], ["Ga", 0.3333, 0.1667, 0.1033], ["Ga", 0.5, 0.5, 0.1033], ["Ga", 0.6667, 0.8333, 0.1033], ["Ga", 0.5, 0.0, 0.1033], ["Ga", 0.6667, 0.3333, 0.1033], ["Ga", 0.8333, 0.6667, 0.1033], ["Ga", 0.8333, 0.1667, 0.1033], ["N", 0.1667, 0.6667, 0.1161], ["N", 0.3333, 1.0, 0.1161], ["N", 0.1667, 0.1667, 0.1161], ["N", 0.3333, 0.5, 0.1161], ["N", 0.5, 0.8333, 0.1161], ["N", 0.5, 0.3333, 0.1161], ["N", 0.6667, 0.6667, 0.1161], ["N", 0.8333, 1.0, 0.1161], ["N", 0.6667, 0.1667, 0.1161], ["N", 0.8333, 0.5, 0.1161], ["N", 0.0, 0.8333, 0.1161], ["N", 1.0, 0.3333, 0.1161], ["Ga", 0.1667, 0.6667, 0.155], ["Ga", 0.3333, 1.0, 0.155], ["Ga", 0.1667, 0.1667, 0.155], ["Ga", 0.3333, 0.5, 0.155], ["Ga", 0.5, 0.8333, 0.155], ["Ga", 0.5, 0.3333, 0.155], ["Ga", 0.6667, 0.6667, 0.155], ["Ga", 0.8333, 1.0, 0.155], ["Ga", 0.6667, 0.1667, 0.155], ["Ga", 0.8333, 0.5, 0.155], ["Ga", 0.0, 0.8333, 0.155], ["Ga", 1.0, 0.3333, 0.155], ["N", 0.0, 0.5, 0.1678], ["N", 0.1667, 0.8333, 0.1678], ["N", 0.0, 0.0, 0.1678], ["N", 0.1667, 0.3333, 0.1678], ["N", 0.3333, 0.6667, 0.1678], ["N", 0.3333, 0.1667, 0.1678], ["N", 0.5, 0.5, 0.1678], ["N", 0.6667, 0.8333, 0.1678], ["N", 0.5, 0.0, 0.1678], ["N", 0.6667, 0.3333, 0.1678], ["N", 0.8333, 0.6667, 0.1678], ["N", 0.8333, 0.1667, 0.1678], ["Ga", 0.0, 0.5, 0.2067], ["Ga", 0.1667, 0.8333, 0.2067], ["Ga", 0.0, 0.0, 0.2067], ["Ga", 0.1667, 0.3333, 0.2067], ["Ga", 0.3333, 0.6667, 0.2067], ["Ga", 0.3333, 0.1667, 0.2067], ["Ga", 0.5, 0.5, 0.2067], ["Ga", 0.6667, 0.8333, 0.2067], ["Ga", 0.5, 0.0, 0.2067], ["Ga", 0.6667, 0.3333, 0.2067], ["Ga", 0.8333, 0.6667, 0.2067], ["Ga", 0.8333, 0.1667, 0.2067], ["N", 0.1667, 0.6667, 0.2194], ["N", 0.3333, 1.0, 0.2194], ["N", 0.1667, 0.1667, 0.2194], ["N", 0.3333, 0.5, 0.2194], ["N", 0.5, 0.8333, 0.2194], ["N", 0.5, 0.3333, 0.2194], ["N", 0.6667, 0.6667, 0.2194], ["N", 0.8333, 1.0, 0.2194], ["N", 0.6667, 0.1667, 0.2194], ["N", 0.8333, 0.5, 0.2194], ["N", 0.0, 0.8333, 0.2194], ["N", 1.0, 0.3333, 0.2194], ["H", 0.3333, 1.0, 0.2397], ["H", 0.1667, 0.1667, 0.2397], ["H", 0.3333, 0.5, 0.2397], ["H", 0.5, 0.8333, 0.2397], ["H", 0.6667, 0.6667, 0.2397], ["H", 0.6667, 0.1667, 0.2397], ["H", 0.8333, 0.5, 0.2397], ["H", 0.0, 0.8333, 0.2397], ["H", 1.0, 0.3333, 0.2397], ["O", 0.6847, 0.0387, 0.7544], ["O", 0.6459, 0.5536, 0.9728], ["O", 0.857, 0.6508, 0.6528], ["O", 0.8285, 0.0608, 0.6547], ["Ta", 0.1202, 0.0043, 0.7254], ["O", 0.8294, 0.4442, 0.914], ["Ca", 0.9682, 0.2128, 0.6181], ["Ca", 0.2445, 0.5261, 0.6152], ["O", 0.7567, 0.4608, 0.7517], ["O", 0.3578, 0.9033, 0.869], ["O", 0.5175, 0.9998, 0.9621], ["O", 0.3757, 0.7132, 0.5947], ["O", 0.3218, 0.4489, 0.8541], ["O", 0.1537, 0.9272, 0.7549], ["Ca", 0.4546, 0.5776, 0.8091], ["O", 0.9266, 0.8849, 0.8545], ["Ca", 0.2983, 0.8523, 0.6184], ["Ca", 0.7922, 0.2645, 0.7332], ["O", 0.0817, 0.6169, 0.7052], ["O", 0.49, 0.3245, 0.6497], ["O", 0.1257, 0.8006, 0.834], ["O", 0.5958, 0.5371, 0.6952], ["O", 0.9436, 0.0487, 0.8049], ["Ca", 0.5338, 0.6327, 0.9436], ["Ta", 0.4923, 0.1521, 0.9413], ["O", 0.0056, 0.8524, 0.7041], ["O", 0.592, 0.7965, 0.7896], ["Ca", 0.3073, 0.2965, 0.8887], ["Ca", 0.6981, 0.4362, 0.6732], ["Ta", 0.9287, 0.0418, 0.8414], ["O", 0.6032, 0.1421, 0.8655], ["O", 0.5743, 0.0586, 0.6515], ["O", 0.7084, 0.4054, 0.5956], ["Ca", 0.0933, 0.2212, 0.6886], ["O", 0.781, 0.1099, 0.5953], ["O", 0.833, 0.1603, 0.9633], ["Ca", 0.635, 0.5566, 0.6164], ["O", 0.454, 0.9574, 0.7989], ["O", 0.8248, 0.7132, 0.5953], ["Ca", 0.4118, 0.1164, 0.6722], ["Ta", 0.3912, 0.6087, 0.8755], ["O", 0.9625, 0.4643, 0.9649], ["O", 0.7718, 0.6112, 0.8709], ["O", 0.6717, 0.1484, 0.9229], ["O", 0.362, 0.6533, 0.9626], ["O", 0.9377, 0.378, 0.8112], ["O", 0.9951, 0.0099, 0.9622], ["Ca", 0.2911, 0.2355, 0.6201], ["O", 0.6924, 0.5759, 0.805], ["O", 0.6658, 0.2951, 0.9623], ["O", 0.6737, 0.8545, 0.9655], ["O", 0.2781, 0.6601, 0.8425], ["Ta", 0.8957, 0.6189, 0.896], ["O", 0.2772, 0.1508, 0.7077], ["Ca", 0.0909, 0.9132, 0.931], ["O", 0.757, 0.0078, 0.8541], ["Ta", 0.1781, 0.7284, 0.8626], ["Ta", 0.0537, 0.4809, 0.7843], ["O", 0.368, 0.1638, 0.9642], ["O", 0.8295, 0.0173, 0.9187], ["Ta", 0.7564, 0.1758, 0.6687], ["Ca", 0.2921, 0.76, 0.9335], ["O", 0.0308, 0.2109, 0.8601], ["O", 0.1735, 0.338, 0.6467], ["O", 0.2252, 0.5041, 0.7952], ["Ca", 0.845, 0.9625, 0.7665], ["O", 0.992, 0.5602, 0.8641], ["Ta", 0.0184, 0.1626, 0.9398], ["O", 0.1111, 0.7831, 0.5941], ["O", 0.6525, 0.2271, 0.6949], ["O", 0.3296, 0.1439, 0.8643], ["O", 0.3686, 0.9932, 0.9189], ["O", 0.0955, 0.765, 0.8968], ["O", 0.5491, 0.8286, 0.917], ["O", 0.4181, 0.4522, 0.5962], ["O", 0.3731, 0.7808, 0.7509], ["O", 0.8373, 0.3372, 0.6479], ["Ca", 0.9768, 0.6721, 0.738], ["O", 0.815, 0.7449, 0.7556], ["Ca", 0.0826, 0.7572, 0.6712], ["Ta", 0.4361, 0.0911, 0.8823], ["O", 0.2556, 0.6396, 0.8929], ["Ca", 0.8132, 0.1869, 0.8833], ["Ca", 0.1098, 0.4202, 0.8408], ["O", 0.4902, 0.2497, 0.9102], ["Ca", 0.0097, 0.8789, 0.6178], ["O", 0.3789, 0.1522, 0.5937], ["Ca", 0.7465, 0.7465, 0.6758], ["Ca", 0.2194, 0.8633, 0.7931], ["Ca", 0.2257, 0.5755, 0.729], ["Ca", 0.422, 0.4945, 0.6652], ["O", 0.0138, 0.4042, 0.7504], ["O", 0.0536, 0.6507, 0.7804], ["O", 0.0122, 0.0824, 0.7332], ["Ca", 0.583, 0.1969, 0.6139], ["O", 0.4499, 0.5354, 0.9027], ["O", 0.1354, 0.1436, 0.9166], ["Ta", 0.5248, 0.8966, 0.7715], ["O", 0.1503, 0.6354, 0.6428], ["O", 0.1393, 0.301, 0.9634], ["Ta", 0.842, 0.3314, 0.9415], ["Ta", 0.6652, 0.9725, 0.9392], ["Ca", 0.8859, 0.6691, 0.8323], ["Ca", 0.6231, 0.9122, 0.621], ["O", 0.0381, 0.4451, 0.5935], ["O", 0.0465, 0.0741, 0.5968], ["Ca", 0.4247, 0.3947, 0.7222], ["O", 0.4994, 0.9869, 0.5963], ["O", 0.5846, 0.696, 0.6451], ["Ca", 0.745, 0.8048, 0.8854], ["O", 0.2156, 0.9655, 0.6489], ["O", 0.5504, 0.7391, 0.8573], ["O", 0.8611, 0.7342, 0.9179], ["O", 0.2666, 0.4382, 0.702], ["O", 0.4992, 0.5016, 0.762], ["Ca", 0.0711, 0.4679, 0.6727], ["Ta", 0.6887, 0.5672, 0.7683], ["Ca", 0.9393, 0.5561, 0.6155], ["O", 0.1628, 0.8172, 0.9609], ["O", 0.9649, 0.2936, 0.9205], ["O", 0.9083, 0.2526, 0.6955], ["Ca", 0.5338, 0.9281, 0.8407]]}, "structure_after_r2scan": {"lattice_angstrom": [[9.567, 5.524, 0.0], [-9.567, 5.524, 0.0], [0.0, 0.0, 50.263]], "sites_fractional": [["Ga", 0.0082, 0.4917, 0.559], ["Ga", 0.1561, 0.8258, 0.5588], ["Ga", 0.0072, 0.0129, 0.5609], ["Ga", 0.1644, 0.3332, 0.5517], ["Ga", 0.3395, 0.6798, 0.5592], ["Ga", 0.3414, 0.1633, 0.5591], ["Ga", 0.4772, 0.4858, 0.5602], ["Ga", 0.6677, 0.8317, 0.5513], ["Ga", 0.498, 0.002, 0.5602], ["Ga", 0.6749, 0.3499, 0.5598], ["Ga", 0.8341, 0.6741, 0.5602], ["Ga", 0.8183, 0.1549, 0.5597], ["N", 0.1671, 0.6644, 0.5456], ["N", 0.3277, 0.991, 0.5456], ["N", 0.175, 0.1706, 0.5455], ["N", 0.3274, 0.5057, 0.5448], ["N", 0.5055, 0.8409, 0.5445], ["N", 0.502, 0.3364, 0.5457], ["N", 0.6555, 0.6566, 0.5467], ["N", 0.8366, 0.9992, 0.5453], ["N", 0.6631, 0.1736, 0.5465], ["N", 0.8463, 0.5107, 0.5466], ["N", 0.9974, 0.8418, 0.5461], ["N", 0.9902, 0.3192, 0.5446], ["Ga", 0.1665, 0.6666, 0.5071], ["Ga", 0.3325, 0.9982, 0.5072], ["Ga", 0.168, 0.1651, 0.5064], ["Ga", 0.3346, 0.5027, 0.506], ["Ga", 0.499, 0.8349, 0.5059], ["Ga", 0.5006, 0.3334, 0.5072], ["Ga", 0.6654, 0.6629, 0.5068], ["Ga", 0.8362, 0.0021, 0.5062], ["Ga", 0.6654, 0.1678, 0.5076], ["Ga", 0.8354, 0.5016, 0.5076], ["Ga", 0.9999, 0.8347, 0.5074], ["Ga", 0.997, 0.3318, 0.5059], ["N", 0.0, 0.5, 0.4938], ["N", 0.1667, 0.8333, 0.4938], ["N", 0.0, 0.0, 0.4938], ["N", 0.1667, 0.3333, 0.4938], ["N", 0.3333, 0.6667, 0.4938], ["N", 0.3333, 0.1667, 0.4938], ["N", 0.5, 0.5, 0.4938], ["N", 0.6667, 0.8333, 0.4938], ["N", 0.5, 0.0, 0.4938], ["N", 0.6667, 0.3333, 0.4938], ["N", 0.8333, 0.6667, 0.4938], ["N", 0.8333, 0.1667, 0.4938], ["Ga", 0.0, 0.5, 0.4549], ["Ga", 0.1667, 0.8333, 0.4549], ["Ga", 0.0, 0.0, 0.4549], ["Ga", 0.1667, 0.3333, 0.4549], ["Ga", 0.3333, 0.6667, 0.4549], ["Ga", 0.3333, 0.1667, 0.4549], ["Ga", 0.5, 0.5, 0.4549], ["Ga", 0.6667, 0.8333, 0.4549], ["Ga", 0.5, 0.0, 0.4549], ["Ga", 0.6667, 0.3333, 0.4549], ["Ga", 0.8333, 0.6667, 0.4549], ["Ga", 0.8333, 0.1667, 0.4549], ["N", 0.1667, 0.6667, 0.4421], ["N", 0.3333, 1.0, 0.4421], ["N", 0.1667, 0.1667, 0.4421], ["N", 0.3333, 0.5, 0.4421], ["N", 0.5, 0.8333, 0.4421], ["N", 0.5, 0.3333, 0.4421], ["N", 0.6667, 0.6667, 0.4421], ["N", 0.8333, 1.0, 0.4421], ["N", 0.6667, 0.1667, 0.4421], ["N", 0.8333, 0.5, 0.4421], ["N", 0.0, 0.8333, 0.4421], ["N", 1.0, 0.3333, 0.4421], ["Ga", 0.1667, 0.6667, 0.4032], ["Ga", 0.3333, 1.0, 0.4032], ["Ga", 0.1667, 0.1667, 0.4032], ["Ga", 0.3333, 0.5, 0.4032], ["Ga", 0.5, 0.8333, 0.4032], ["Ga", 0.5, 0.3333, 0.4032], ["Ga", 0.6667, 0.6667, 0.4032], ["Ga", 0.8333, 1.0, 0.4032], ["Ga", 0.6667, 0.1667, 0.4032], ["Ga", 0.8333, 0.5, 0.4032], ["Ga", 0.0, 0.8333, 0.4032], ["Ga", 1.0, 0.3333, 0.4032], ["N", 0.0, 0.5, 0.3905], ["N", 0.1667, 0.8333, 0.3905], ["N", 0.0, 0.0, 0.3905], ["N", 0.1667, 0.3333, 0.3905], ["N", 0.3333, 0.6667, 0.3905], ["N", 0.3333, 0.1667, 0.3905], ["N", 0.5, 0.5, 0.3905], ["N", 0.6667, 0.8333, 0.3905], ["N", 0.5, 0.0, 0.3905], ["N", 0.6667, 0.3333, 0.3905], ["N", 0.8333, 0.6667, 0.3905], ["N", 0.8333, 0.1667, 0.3905], ["Ga", 0.0, 0.5, 0.3515], ["Ga", 0.1667, 0.8333, 0.3515], ["Ga", 0.0, 0.0, 0.3515], ["Ga", 0.1667, 0.3333, 0.3515], ["Ga", 0.3333, 0.6667, 0.3515], ["Ga", 0.3333, 0.1667, 0.3515], ["Ga", 0.5, 0.5, 0.3515], ["Ga", 0.6667, 0.8333, 0.3515], ["Ga", 0.5, 0.0, 0.3515], ["Ga", 0.6667, 0.3333, 0.3515], ["Ga", 0.8333, 0.6667, 0.3515], ["Ga", 0.8333, 0.1667, 0.3515], ["N", 0.1667, 0.6667, 0.3388], ["N", 0.3333, 1.0, 0.3388], ["N", 0.1667, 0.1667, 0.3388], ["N", 0.3333, 0.5, 0.3388], ["N", 0.5, 0.8333, 0.3388], ["N", 0.5, 0.3333, 0.3388], ["N", 0.6667, 0.6667, 0.3388], ["N", 0.8333, 1.0, 0.3388], ["N", 0.6667, 0.1667, 0.3388], ["N", 0.8333, 0.5, 0.3388], ["N", 0.0, 0.8333, 0.3388], ["N", 1.0, 0.3333, 0.3388], ["H", 0.3333, 1.0, 0.3185], ["H", 0.1667, 0.1667, 0.3185], ["H", 0.3333, 0.5, 0.3185], ["H", 0.5, 0.8333, 0.3185], ["H", 0.6667, 0.6667, 0.3185], ["H", 0.6667, 0.1667, 0.3185], ["H", 0.8333, 0.5, 0.3185], ["H", 0.0, 0.8333, 0.3185], ["H", 1.0, 0.3333, 0.3185], ["Ga", 0.0011, 0.5012, 0.0014], ["Ga", 0.1638, 0.8275, 0.9966], ["Ga", 0.9989, 0.9971, 0.9991], ["Ga", 0.1693, 0.3322, 0.9999], ["Ga", 0.3377, 0.6629, 0.9977], ["Ga", 0.3353, 0.1647, 0.0006], ["Ga", 0.5169, 0.5061, 0.0014], ["Ga", 0.6681, 0.8392, 0.0023], ["Ga", 0.4992, 0.9968, 0.9997], ["Ga", 0.6671, 0.3321, 1.0], ["Ga", 0.8065, 0.653, 0.9986], ["Ga", 0.8365, 0.168, 0.0011], ["N", 0.1703, 0.6654, 0.0117], ["N", 0.3314, 0.9955, 0.012], ["N", 0.1678, 0.163, 0.0123], ["N", 0.3396, 0.4963, 0.0117], ["N", 0.4982, 0.8335, 0.013], ["N", 0.5021, 0.3312, 0.013], ["N", 0.6664, 0.6779, 0.0164], ["N", 0.8382, 0.004, 0.0133], ["N", 0.6669, 0.1649, 0.0126], ["N", 0.8307, 0.4999, 0.0123], ["N", 0.9906, 0.8233, 0.0097], ["N", 0.003, 0.3345, 0.0131], ["Ga", 0.1682, 0.6675, 0.0508], ["Ga", 0.3328, 0.9986, 0.051], ["Ga", 0.1667, 0.1661, 0.0513], ["Ga", 0.3345, 0.5001, 0.051], ["Ga", 0.4992, 0.8331, 0.0516], ["Ga", 0.5002, 0.3329, 0.0518], ["Ga", 0.6673, 0.6684, 0.0535], ["Ga", 0.8344, 0.0004, 0.0519], ["Ga", 0.6663, 0.1661, 0.0515], ["Ga", 0.8328, 0.5005, 0.0515], ["Ga", 0.9983, 0.8312, 0.05], ["Ga", 0.0006, 0.3335, 0.0518], ["N", 0.0, 0.5, 0.0644], ["N", 0.1667, 0.8333, 0.0644], ["N", 0.0, 0.0, 0.0644], ["N", 0.1667, 0.3333, 0.0644], ["N", 0.3333, 0.6667, 0.0644], ["N", 0.3333, 0.1667, 0.0644], ["N", 0.5, 0.5, 0.0644], ["N", 0.6667, 0.8333, 0.0644], ["N", 0.5, 0.0, 0.0644], ["N", 0.6667, 0.3333, 0.0644], ["N", 0.8333, 0.6667, 0.0644], ["N", 0.8333, 0.1667, 0.0644], ["Ga", 0.0, 0.5, 0.1033], ["Ga", 0.1667, 0.8333, 0.1033], ["Ga", 0.0, 0.0, 0.1033], ["Ga", 0.1667, 0.3333, 0.1033], ["Ga", 0.3333, 0.6667, 0.1033], ["Ga", 0.3333, 0.1667, 0.1033], ["Ga", 0.5, 0.5, 0.1033], ["Ga", 0.6667, 0.8333, 0.1033], ["Ga", 0.5, 0.0, 0.1033], ["Ga", 0.6667, 0.3333, 0.1033], ["Ga", 0.8333, 0.6667, 0.1033], ["Ga", 0.8333, 0.1667, 0.1033], ["N", 0.1667, 0.6667, 0.1161], ["N", 0.3333, 1.0, 0.1161], ["N", 0.1667, 0.1667, 0.1161], ["N", 0.3333, 0.5, 0.1161], ["N", 0.5, 0.8333, 0.1161], ["N", 0.5, 0.3333, 0.1161], ["N", 0.6667, 0.6667, 0.1161], ["N", 0.8333, 1.0, 0.1161], ["N", 0.6667, 0.1667, 0.1161], ["N", 0.8333, 0.5, 0.1161], ["N", 0.0, 0.8333, 0.1161], ["N", 1.0, 0.3333, 0.1161], ["Ga", 0.1667, 0.6667, 0.155], ["Ga", 0.3333, 1.0, 0.155], ["Ga", 0.1667, 0.1667, 0.155], ["Ga", 0.3333, 0.5, 0.155], ["Ga", 0.5, 0.8333, 0.155], ["Ga", 0.5, 0.3333, 0.155], ["Ga", 0.6667, 0.6667, 0.155], ["Ga", 0.8333, 1.0, 0.155], ["Ga", 0.6667, 0.1667, 0.155], ["Ga", 0.8333, 0.5, 0.155], ["Ga", 0.0, 0.8333, 0.155], ["Ga", 1.0, 0.3333, 0.155], ["N", 0.0, 0.5, 0.1678], ["N", 0.1667, 0.8333, 0.1678], ["N", 0.0, 0.0, 0.1678], ["N", 0.1667, 0.3333, 0.1678], ["N", 0.3333, 0.6667, 0.1678], ["N", 0.3333, 0.1667, 0.1678], ["N", 0.5, 0.5, 0.1678], ["N", 0.6667, 0.8333, 0.1678], ["N", 0.5, 0.0, 0.1678], ["N", 0.6667, 0.3333, 0.1678], ["N", 0.8333, 0.6667, 0.1678], ["N", 0.8333, 0.1667, 0.1678], ["Ga", 0.0, 0.5, 0.2067], ["Ga", 0.1667, 0.8333, 0.2067], ["Ga", 0.0, 0.0, 0.2067], ["Ga", 0.1667, 0.3333, 0.2067], ["Ga", 0.3333, 0.6667, 0.2067], ["Ga", 0.3333, 0.1667, 0.2067], ["Ga", 0.5, 0.5, 0.2067], ["Ga", 0.6667, 0.8333, 0.2067], ["Ga", 0.5, 0.0, 0.2067], ["Ga", 0.6667, 0.3333, 0.2067], ["Ga", 0.8333, 0.6667, 0.2067], ["Ga", 0.8333, 0.1667, 0.2067], ["N", 0.1667, 0.6667, 0.2194], ["N", 0.3333, 1.0, 0.2194], ["N", 0.1667, 0.1667, 0.2194], ["N", 0.3333, 0.5, 0.2194], ["N", 0.5, 0.8333, 0.2194], ["N", 0.5, 0.3333, 0.2194], ["N", 0.6667, 0.6667, 0.2194], ["N", 0.8333, 1.0, 0.2194], ["N", 0.6667, 0.1667, 0.2194], ["N", 0.8333, 0.5, 0.2194], ["N", 0.0, 0.8333, 0.2194], ["N", 1.0, 0.3333, 0.2194], ["H", 0.3333, 1.0, 0.2397], ["H", 0.1667, 0.1667, 0.2397], ["H", 0.3333, 0.5, 0.2397], ["H", 0.5, 0.8333, 0.2397], ["H", 0.6667, 0.6667, 0.2397], ["H", 0.6667, 0.1667, 0.2397], ["H", 0.8333, 0.5, 0.2397], ["H", 0.0, 0.8333, 0.2397], ["H", 1.0, 0.3333, 0.2397], ["O", 0.7065, 0.0492, 0.7545], ["O", 0.6469, 0.5574, 0.9724], ["O", 0.8594, 0.6692, 0.6541], ["O", 0.7987, 0.037, 0.6546], ["Ta", 0.1701, 0.0398, 0.7307], ["O", 0.8428, 0.4507, 0.9135], ["Ca", 0.9578, 0.2086, 0.6186], ["Ca", 0.246, 0.5295, 0.6153], ["O", 0.7693, 0.4718, 0.7517], ["O", 0.3623, 0.9433, 0.8654], ["O", 0.5209, 0.0039, 0.9614], ["O", 0.3735, 0.7175, 0.5945], ["O", 0.3485, 0.4888, 0.8519], ["O", 0.219, 0.0203, 0.7644], ["Ca", 0.4691, 0.5857, 0.809], ["O", 0.965, 0.9441, 0.8601], ["Ca", 0.2946, 0.8581, 0.6183], ["Ca", 0.8029, 0.272, 0.7327], ["O", 0.0554, 0.5945, 0.7029], ["O", 0.4937, 0.3293, 0.6491], ["O", 0.1164, 0.784, 0.8328], ["O", 0.595, 0.5507, 0.6939], ["O", 0.972, 0.0738, 0.8055], ["Ca", 0.537, 0.636, 0.9434], ["Ta", 0.5013, 0.1612, 0.9415], ["O", 0.1035, 0.8748, 0.7121], ["O", 0.6135, 0.8015, 0.7877], ["Ca", 0.2798, 0.3128, 0.8849], ["Ca", 0.7016, 0.4484, 0.6745], ["Ta", 0.956, 0.0814, 0.842], ["O", 0.6188, 0.1719, 0.8651], ["O", 0.5614, 0.0592, 0.6521], ["O", 0.7034, 0.4003, 0.5954], ["Ca", 0.0991, 0.2269, 0.6927], ["O", 0.7783, 0.0975, 0.5942], ["O", 0.8397, 0.1664, 0.9633], ["Ca", 0.6205, 0.5443, 0.6155], ["O", 0.4656, 0.9531, 0.7969], ["O", 0.8193, 0.7024, 0.5956], ["Ca", 0.4107, 0.1236, 0.6734], ["Ta", 0.4175, 0.6411, 0.8759], ["O", 0.9707, 0.473, 0.965], ["O", 0.8057, 0.6323, 0.87], ["O", 0.6816, 0.1558, 0.923], ["O", 0.3676, 0.659, 0.9626], ["O", 0.9598, 0.4491, 0.8113], ["O", 0.0026, 0.0162, 0.9622], ["Ca", 0.2733, 0.2215, 0.6208], ["O", 0.7122, 0.5767, 0.8056], ["O", 0.6744, 0.3019, 0.9626], ["O", 0.6783, 0.8594, 0.9654], ["O", 0.3146, 0.7027, 0.8433], ["Ta", 0.9171, 0.6319, 0.8967], ["O", 0.3056, 0.1881, 0.7095], ["Ca", 0.1088, 0.9301, 0.9313], ["O", 0.7819, 0.0535, 0.8514], ["Ta", 0.1997, 0.7563, 0.8633], ["Ta", 0.0797, 0.5069, 0.7826], ["O", 0.3732, 0.1692, 0.964], ["O", 0.8388, 0.0231, 0.919], ["Ta", 0.7469, 0.1693, 0.6688], ["Ca", 0.3113, 0.7794, 0.9346], ["O", 0.0625, 0.2552, 0.8599], ["O", 0.1676, 0.3351, 0.6469], ["O", 0.2383, 0.5142, 0.7963], ["Ca", 0.8696, 0.9753, 0.7678], ["O", 0.0196, 0.5671, 0.8666], ["Ta", 0.0261, 0.1703, 0.9403], ["O", 0.1076, 0.7841, 0.5941], ["O", 0.6554, 0.2332, 0.6947], ["O", 0.3585, 0.1944, 0.8637], ["O", 0.3796, 0.0123, 0.9169], ["O", 0.1124, 0.7853, 0.8965], ["O", 0.5554, 0.8368, 0.917], ["O", 0.4075, 0.4465, 0.5951], ["O", 0.4137, 0.7882, 0.7448], ["O", 0.8344, 0.3269, 0.6469], ["Ca", 0.9779, 0.6726, 0.7357], ["O", 0.8364, 0.7558, 0.7563], ["Ca", 0.0854, 0.7628, 0.6717], ["Ta", 0.4541, 0.1296, 0.8821], ["O", 0.2811, 0.6747, 0.8926], ["Ca", 0.8278, 0.2201, 0.8832], ["Ca", 0.1341, 0.4622, 0.8407], ["O", 0.5161, 0.272, 0.9115], ["Ca", 0.9999, 0.8739, 0.6181], ["O", 0.3695, 0.1508, 0.5939], ["Ca", 0.7249, 0.7577, 0.6718], ["Ca", 0.2366, 0.889, 0.7958], ["Ca", 0.2276, 0.5956, 0.7263], ["Ca", 0.4117, 0.4848, 0.6648], ["O", 0.0246, 0.4041, 0.7515], ["O", 0.1176, 0.6836, 0.7709], ["O", 0.0259, 0.0786, 0.7315], ["Ca", 0.5694, 0.1993, 0.6151], ["O", 0.4475, 0.5416, 0.9024], ["O", 0.1421, 0.1541, 0.9163], ["Ta", 0.5445, 0.8997, 0.7695], ["O", 0.1462, 0.6387, 0.6427], ["O", 0.1476, 0.3088, 0.9636], ["Ta", 0.8503, 0.3391, 0.942], ["Ta", 0.6744, 0.9799, 0.939], ["Ca", 0.8904, 0.5969, 0.8318], ["Ca", 0.6114, 0.9101, 0.6198], ["O", 0.0367, 0.4459, 0.5936], ["O", 0.0413, 0.0712, 0.5969], ["Ca", 0.4335, 0.4252, 0.7237], ["O", 0.4963, 0.9933, 0.5961], ["O", 0.5616, 0.6829, 0.6423], ["Ca", 0.7807, 0.8298, 0.8864], ["O", 0.212, 0.9759, 0.6483], ["O", 0.5839, 0.7752, 0.8606], ["O", 0.8787, 0.743, 0.9186], ["O", 0.2652, 0.45, 0.7018], ["O", 0.5156, 0.5164, 0.7637], ["Ca", 0.0637, 0.4595, 0.6708], ["Ta", 0.705, 0.5791, 0.7692], ["Ca", 0.9367, 0.5578, 0.6147], ["O", 0.1743, 0.8279, 0.9609], ["O", 0.9749, 0.3017, 0.921], ["O", 0.903, 0.2406, 0.6946], ["Ca", 0.5497, 0.9517, 0.841]]}, "definitions": "The barrier for holes is the channel's valence edge less the insulator's, and that for electrons is the insulator's conduction edge less the channel's. By our own rule, the glass's valence edge passes over one filled level for every 20 anions, which in oxides usually puts it 0.2 to 0.7 eV under the highest, and with nitrogen can put it further. Its conduction edge passes over up to as many empty levels that are spread over fewer than ten atoms.", "run_times": ["r²SCAN and HSE06 on the channel's crystal (4 atoms): 11 s on 16 vCPUs (Intel Xeon).", "melt, quench and vibrations of the glass with PET-MAD, 6 runs (98 atoms): 1,698 to 3,308 s each on 4 vCPUs (AMD EPYC).", "r²SCAN relaxation of the glass in the DFT code, 6 runs (98 atoms): 259 to 681 s each on 16 vCPUs (Intel Xeon).", "levels of the glass in the DFT code, once with HSE06 and twice with dielectric-dependent PBE0, 6 runs (98 atoms): 343 to 1,263 s each on 16 vCPUs (Intel Xeon).", "melt and quench of the insulator on the channel with PET-MAD, 10 runs (290 atoms): 857 to 1,846 s each on 16 vCPUs (AMD EPYC, Intel Xeon).", "r²SCAN relaxation of the stack in the DFT code, 10 runs (380 atoms): 488 to 1,270 s each on 16 vCPUs (Intel Xeon)."]}